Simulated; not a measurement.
{"formula": "Co3GaC", "space_group": "Pm-3m", "property": "pair of antisites", "of": {"defect": "Co and Ga on each other's sites", "charge": 0}, "method": {"name": "r²SCAN supercell, relaxed in a fixed cell", "program": "dft", "known_error": "It wasn't checked against measurement; in our tests larger cells changed it by up to 0.52 eV, and may change it by more where the two atoms aren't neighbours or leave their sites."}, "notes": ["Two nearby atoms of unlike elements, from among Co and Ga, were exchanged in a ferromagnetic supercell of 80 atoms that repeats every 10.5 Å, and all atoms were relaxed in the fixed cell.", "The remaining notes are on the crystal's structure and ground state.", "r²SCAN puts the magnetic metals Cr, Fe and Co too low in energy beside many of their compounds, so one that has been made can seem unstable, most of all where that element is among its competing phases.", "r²SCAN can give a metal moments that are too large, or that the real one lacks, and can choose the wrong order."], "structure": {"cell": {"a": 3.728}, "sites": [["Co", "3c", 0, 0.5, 0.5], ["Ga", "1a", 0, 0, 0], ["C", "1b", 0.5, 0.5, 0.5]], "relaxed_in": "r²SCAN", "starting_structure": "a calculated one, made by putting other elements into a structure from the Materials Project or the Crystallography Open Database and relaxing it with the learned potential PET-OMat"}, "values": {"energy_to_exchange_two_nearby_atoms_eV": 2.6}, "ground_state": {"method": "r²SCAN", "program": "dft", "energy_above_hull_meV_per_atom": 101, "magnetic_order": "ferromagnetic"}, "notes_on_the_results": {"notes": ["The cheapest pair is Co–Ga (2.64 Å), whose exchange takes 2.60 eV.", "The mean distance to the atoms that were nearest to each site goes from 1.86 to 2.01 Å with Ga on Co's site (2 C) and from 2.64 to 2.64 Å with Co on Ga's site (1 Ga and 11 Co, which end at 2.39 to 2.87 Å). The distances that shorten by 0.4 Å or more, to under 3.6 Å, are 2 Co–Co from 3.73 to 3.21 Å and 2 Co–Ga from 3.73 to 3.26 Å.", "The exchanged atoms' moments: Co +2.1 μB, against +1.0 on its own site. Each is counted in a sphere whose size follows the atom's shortest bond, so part of a change can come from that. It changes the crystal's net moment by +1.22 μB.", "One Ga lies 5.9 Å away, about as far as the supercell reaches, yet its bond to one Co, which is 5.9 Å from the defect, goes from 2.68 to 2.78 Å. So the distortion may be that of the defect and its copies together, and a lone one's may differ. A learned potential (PET-OMat) finds that Co–Ga (2.64 Å) goes back, so DFT started that pair from the undistorted crystal. Also relaxed: Co–Ga (4.57 Å), 0.49 eV higher."]}, "run_times": {"this_property": ["The learned potential PET-OMat, relaxations of a supercell with an antisite pair, 2 runs (80 atoms, 1 defect position): 31 to 48 s each on 16 vCPUs (Intel Xeon).", "r²SCAN relaxation in a fixed cell, 4 runs (80 atoms, 3×3×3 k-mesh, spin-polarised): from 2.7 min (5 steps) to 14 min (15 steps) on 16 vCPUs (AMD EPYC), summing to 25 min.", "r²SCAN single point, 6 runs (80 atoms, spin-polarised): from 2.2 min (3×3×3 k-mesh) to 14 min (6×6×6 k-mesh) on 16 vCPUs (AMD EPYC), summing to 51 min.", "r²SCAN single point, 2 runs (5 atoms, spin-polarised): 4 s (432 k-points) and 8 s (3,456 k-points) on 4 vCPUs (AMD EPYC).", "Together these used 21 vCPU-hours.", "Its runs, timed or not, include those on the perfect crystal."]}}